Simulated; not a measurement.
{"formula": "Ag8GeTe6", "space_group": "P1", "property": "refractive index and optical absorption", "method": {"name": "r²SCAN+rVV10 by independent particles, moved to HSE06's gap, without excitons, local fields, phonons or spin–orbit coupling", "program": "dft"}, "notes": ["Coordinates of k are in the reciprocal axes of the conventional cell.", "The remaining notes are on the crystal's structure and ground state.", "r²SCAN+rVV10 puts Cu's and Ag's filled d levels too high, so such a compound's gap is typically 0.6 to 1.1 eV too narrow, and can close.", "With spin–orbit coupling a gap in r²SCAN+rVV10 is usually too narrow, so it needn't be nearer the real one than the gap without."], "caution": "Some of these results are doubtful; see the notes after them.", "values": {"refractive_index_at_589_nm": null, "onset_of_direct_absorption_at_1_per_μm_eV": null}, "structure": {"cell": {"a": 8.202, "b": 8.129, "c": 8.163, "alpha": 91.83, "beta": 118.54, "gamma": 119.48}, "sites": [["Ag", "1a", 0, 0, 0], ["Ag", "1a", -0.0357, 0.6981, 0.7384], ["Ag", "1a", 0.2261, 0.5934, 0.356], ["Ag", "1a", 0.3364, 0.9517, 0.2493], ["Ag", "1a", 0.4079, 0.1796, 0.9975], ["Ag", "1a", 0.5134, 0.5802, 1.0323], ["Ag", "1a", 0.5827, 0.29, 0.6225], ["Ag", "1a", 0.872, 0.2643, 0.9983], ["Ge", "1a", 0.9265, 0.1387, 0.5143], ["Te", "1a", 0.1606, 0.5218, 0.6594], ["Te", "1a", 0.1583, 0.9923, 0.592], ["Te", "1a", 0.3946, 0.3833, 0.2765], ["Te", "1a", 0.6356, 0.9865, 0.1344], ["Te", "1a", 0.6614, 0.9722, 0.6339], ["Te", "1a", 0.8688, 0.6071, 1.0228]], "relaxed_in": "r²SCAN+rVV10", "starting_structure": "a calculated one from the Alexandria database"}, "ground_state": {"method": "r²SCAN+rVV10", "program": "dft", "energy_above_hull_meV_per_atom": 14, "magnetic_order": "none"}, "notes_on_the_results": {"notes": ["The unshifted direct gap is under 0.15 eV. The dipoles grow as one over that gap, and a shift doesn't shrink them, so the absorption near the edge can be far too high. So none of the figures in these notes is given as a value.", "Optical spectrum by independent particles, in the DFT code with r²SCAN+rVV10, without excitons, local fields, phonons or spin–orbit coupling. Every transition is moved up by 0.28 eV, which makes the least direct gap 0.41 eV, as in HSE06. That is also its band gap, to within 0.02 eV.", "The transition across r²SCAN+rVV10's least direct gap, at a point near k = (−0.03, 0.05, 0.02), is weak: its Kane energy 2|p|²/m is 0.53 eV, as a mean over polarisations. The first one at that point whose mean Kane energy is 1 eV or more lies 0.49 eV higher.", "Averaged over polarisations, absorption reaches 1 per μm (10⁴ cm⁻¹) at 0.41 eV, which is 0.01 eV above the band gap of 0.40 eV, and 10 per μm at 1.81 eV. At 589 nm (2.10 eV) it is 14 per μm.", "The polarisations' onsets lie close together: their spread, from where one reaches 1 per μm to where all do, is 0.07 eV.", "Up to 7 eV, the mean ε₂, smoothed by 0.1 eV, has peaks of 3.2 at 0.5 eV and 14 at 3.1 eV.", "With the ions held, the mean permittivity is 13.40 in the static limit, for a long-wave index of 3.66 and a birefringence of 0.413. At 589 nm the mean refractive index is 3.80 (3.68 at 49° from b, 3.77 at 35° from c and 3.93 at 59° from b), with a birefringence of 0.250. That photon's energy lies above the direct gap, so the index there is the real part of a complex one, and can change fast with the wavelength. The mean index rises by 0.2580 from 656 to 486 nm, for an Abbe number of 10.8, which doesn't count, since the crystal absorbs at or near those wavelengths.", "Sunlight (AM1.5G) offers 66.9 mA/cm² above the band gap of 0.40 eV, of which a film 500 nm thick on a mirror, with no reflection at its front, absorbs 64.6. With only the radiative loss of a perfect absorber with that gap, the film's efficiency would be 9.4%.", "The shift exceeds the gap that it corrects, so the strength of the absorption near the edge is uncertain. If p, d or f levels of Te form a band edge, spin–orbit coupling mixes them, which can brighten a weak or forbidden transition, though not one that parity forbids.", "The remaining notes are on the crystal's structure and ground state.", "The crystal's relaxation moved far from the starting structure.", "The crystal lies 14 meV per atom above another structure of this formula, one built by analogy with a form of Ag₈GeS₆, in space group Pna2_1."], "on_the_method": {"known_error": "Our tests don't cover a spectrum that fails its checks."}}, "run_times": {"this_property": ["HSE06 single point with band energies, 2 runs (15 atoms, 48 k-points): 90 s (bands at 7 k-points) and 2.4 min (bands at 5 k-points) on 32 vCPUs (Intel Xeon).", "HSE06 single point (15 atoms, 48 k-points): 93 s on 32 vCPUs (Intel Xeon).", "r²SCAN+rVV10 single point with independent-particle optics (15 atoms, 108 k-points, 202 bands, k·p interpolation between the k-points): 2.3 min on 16 vCPUs (Intel Xeon).", "r²SCAN+rVV10 single point with independent-particle optics (15 atoms, 108 k-points, 1 k-point for the optics, 20 empty bands): 1.9 min on 16 vCPUs (Intel Xeon).", "Together these used 4.0 vCPU-hours."]}}